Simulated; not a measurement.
{"material": "amorphous SiO₂/largely crystalline HfO₂ with an oxide layer of 75% Y and 25% P", "family": "dipole layers between amorphous silica and largely crystalline hafnia", "design": {"dopant": "P", "codopant": "Y", "share": 75}, "added_cations_1e14_per_cm2": {"P": 1.81, "Y": 5.44}, "method": "Learned potentials made this structure. NEP89 quenched the two films, and PET-MAD relaxed them, and then, with every mass set to 25 u, melted the middle of the stack at 5000 K, held it at 3200 K for 4.5 ps, cooled it to 1400 K in 9 ps and then to 100 K, and relaxed it. r²SCAN at 500 eV (PAW, Γ point, dipole correction) then relaxed it for up to 12 steps, towards 0.12 eV/Å. Atoms tagged 0 stayed where the potentials put them, and those tagged 2 moved as one body. The undoped stacks' and crystalline oxides' values were calculated beforehand in the DFT code, with the same PAW files. A threshold shift is the vacuum step of a blank, which is the same stack with a layer of HfO₂, less this stack's. In trials with P alone, no chain of bonds joined the silica to the hafnia in 3 of 16 cells. The shift of such a cell is that of two separate faces with the oxide between them, and not of a bonded gate stack.", "check_against_measurements": "This method missed its check: for six elements, differences between mean shifts were 0.32 V off, where 0.25 was allowed and predicting no change gives 0.44. That supports a large change's direction, and not its size. The other quantities are unchecked. No measured shift was compared for P. Measured with Y alone, in other stacks: −0.14 V for 0.1 nm of its oxide, and −0.22 V for 0.7 nm (Zheng et al., IEEE Transactions on Electron Devices, 2022).", "limits": "There is no silicon channel, gate metal or fixed charge, and the layer was put at the interface by hand. The potentials have no explicit long-range electrostatics. PET-MAD's energies favour large dipoles more than r²SCAN's do, so it probably exaggerates differences between layers. The slab's free faces can set its gap. The melt's height is fixed by an assumed volume for each oxide, which the added thickness mostly repeats.", "note": "This is one small glass. Its step scatters from glass to glass by 0.6 to 1.2 V, depending on the layer, so only the mean of many is a prediction. A state's shares are as the DFT code divides it among the atoms, and another division would give other shares.", "zero_of_the_shifts": "The blank only adds HfO₂ to HfO₂, which should shift nothing, yet its vacuum step lies 0.26 ± 0.05 V from that of the stack with no layer, for an unknown cause. So the zero of these shifts is unsure by about that much, and those from the blank were mostly more negative than the measured ones.", "threshold_shift_of_all_cells_V": {"mean": -0.339, "standard_error": 0.076, "cells": 128, "mean_from_the_stack_with_no_layer": -0.074}, "r2SCAN": {"vacuum_step_hafnia_less_silica_eV": -1.757, "slab_gap_eV": 4.449, "highest_filled_state_shares": {"Si": 0.03, "O": 0.95, "Hf": 0.02, "Y": 0.01, "P": 0.0}, "lowest_empty_state_shares": {"Si": 0.0, "O": 0.4, "Hf": 0.6, "Y": 0.0, "P": 0.0}, "threshold_shift_V": -0.645, "largest_force_left_eV_per_angstrom": 0.055, "dopants": {"P": {"effective_coordination_number": 3.94, "oxygen_bond_angstrom": 1.538, "share_of_its_oxygens_on_Si": 0.5, "share_of_its_oxygens_on_Hf": 0.12}, "Y": {"effective_coordination_number": 5.31, "oxygen_bond_angstrom": 2.266, "share_of_its_oxygens_on_Si": 0.42, "share_of_its_oxygens_on_Hf": 0.54}}, "Si_O_Si_bridges": 41, "oxygens_on_one_Si": 14, "O_O_bonds": 0}, "structure_from_the_learned_potentials": {"cell_angstrom": [10.5, 10.5, 29.0], "elements": "Si O O O O O Si Si Si O O Si O O O O Si O Si O O Si Si O O O Si O O Si O O Si Si O Si O Si O O Si Si Si O O O O O Si O O O O O O O O O Si O O O Si O Si O Si O O O Si O Hf Hf Hf O O O O O O O O O O O O Hf Hf Hf O O Hf Hf Hf O Hf Hf O Hf Hf O O O O O Hf O O O Hf Hf O Hf O O O Hf O Hf O O O O O O O O Hf O O O O O O Hf Hf Hf O Hf O O O O O Y O O Y Y O Y O O O O P O O O O P O Y Y O", "tags": "1110001011101001010110000001010001111000110010010101001010110110100101012222112221122111111211222121212111221111211122122111122222122121222111221111111111111111111111", "positions_angstrom": [[0.118, 5.109, 13.609], [0.821, 3.896, 14.535], [1.1, 8.713, 10.788], [1.648, 9.165, 5.451], [3.771, 7.743, 5.073], [7.476, 1.032, 5.714], [1.361, 4.262, 16.086], [8.667, 5.42, 8.127], [4.198, 3.798, 12.318], [7.779, 3.513, 11.567], [4.26, 4.93, 11.087], [5.131, 8.196, 5.86], [5.554, 9.958, 13.694], [7.151, 5.95, 8.007], [3.136, 3.356, 7.016], [7.79, 6.136, 11.836], [9.757, 3.975, 6.104], [7.914, 7.287, 14.2], [4.71, 3.02, 6.988], [4.602, 0.476, 10.014], [2.069, 4.255, 9.251], [0.182, 9.459, 6.067], [2.316, 7.725, 5.769], [6.136, 0.165, 7.736], [9.752, 8.157, 5.729], [8.655, 4.036, 7.293], [6.038, 0.501, 6.176], [1.965, 6.156, 11.06], [9.465, 2.635, 5.299], [2.643, 4.714, 10.696], [4.958, 1.707, 6.05], [1.26, 6.576, 5.35], [10.224, 6.617, 5.914], [2.404, 7.737, 10.939], [4.2, 4.256, 13.872], [6.818, 2.228, 11.419], [7.208, 8.69, 12.204], [5.891, 5.716, 7.018], [1.317, 1.88, 8.318], [0.708, 3.971, 6.822], [5.628, 1.197, 9.01], [8.638, 4.874, 11.286], [0.189, 0.71, 8.476], [9.818, 6.382, 7.486], [7.213, 0.94, 12.317], [0.458, 9.828, 7.643], [9.933, 0.17, 5.351], [6.908, 1.695, 9.904], [9.016, 1.282, 6.067], [7.124, 5.472, 15.81], [6.062, 6.858, 5.844], [10.482, 0.424, 10.04], [9.345, 1.273, 7.688], [4.539, 5.926, 7.91], [3.459, 7.738, 9.694], [2.402, 7.455, 7.379], [9.834, 10.108, 12.42], [9.585, 5.311, 5.176], [0.601, 10.177, 11.344], [10.039, 4.718, 12.137], [4.741, 8.423, 7.431], [8.221, 10.105, 14.267], [6.972, 7.168, 12.783], [5.104, 2.772, 8.532], [7.037, 10.036, 13.099], [5.697, 9.625, 5.353], [1.774, 3.389, 7.887], [8.971, 5.124, 9.712], [5.662, 4.224, 6.418], [5.281, 2.607, 11.976], [3.788, 7.325, 8.186], [5.511, 6.76, 13.169], [4.448, 4.495, 23.487], [7.948, 9.748, 23.506], [6.198, 1.831, 22.391], [7.948, 0.716, 22.113], [2.686, 7.349, 20.235], [9.653, 9.819, 20.247], [6.2, 8.453, 23.875], [4.449, 3.242, 21.903], [7.952, 8.497, 21.92], [9.249, 6.81, 16.3], [2.911, 9.874, 19.575], [6.196, 5.642, 23.92], [6.195, 0.397, 23.927], [3.655, 8.203, 15.268], [3.604, 1.027, 14.068], [4.472, 8.637, 19.846], [4.277, 10.001, 15.387], [9.632, 6.175, 18.354], [6.188, 7.411, 20.295], [4.448, 0.715, 22.105], [2.841, 6.162, 18.224], [2.481, 0.859, 18.285], [4.448, 9.749, 23.502], [0.948, 0.716, 22.106], [0.948, 4.497, 23.493], [7.961, 3.515, 19.785], [4.45, 8.495, 21.919], [6.388, 0.979, 18.093], [7.946, 4.495, 23.491], [0.081, 4.472, 17.062], [2.698, 0.399, 23.923], [2.471, 5.454, 16.288], [2.542, 4.612, 19.488], [4.346, 1.947, 18.194], [2.7, 7.085, 22.4], [9.694, 3.203, 23.866], [8.29, 2.205, 18.174], [4.525, 4.676, 17.909], [4.479, 3.373, 19.678], [0.938, 8.578, 19.769], [9.701, 8.456, 23.876], [7.84, 8.816, 19.789], [6.376, 2.494, 16.441], [1.008, 7.08, 18.256], [7.949, 5.971, 22.107], [9.697, 1.834, 22.395], [0.769, 10.01, 18.305], [9.7, 7.086, 22.401], [2.7, 5.644, 23.92], [8.07, 10.224, 18.238], [9.794, 7.311, 20.186], [6.178, 4.57, 19.968], [9.658, 2.111, 20.337], [2.699, 3.204, 23.858], [0.943, 3.243, 21.909], [9.699, 0.398, 23.927], [2.698, 1.832, 22.389], [7.948, 3.243, 21.906], [0.817, 2.052, 18.37], [9.698, 5.644, 23.921], [0.95, 5.968, 22.107], [9.846, 4.644, 19.796], [0.948, 8.494, 21.919], [0.943, 3.408, 19.856], [0.948, 9.75, 23.502], [6.199, 7.086, 22.399], [6.197, 3.201, 23.86], [9.723, 0.704, 18.823], [2.704, 2.145, 20.244], [6.273, 2.091, 20.034], [4.449, 5.968, 22.102], [2.698, 8.456, 23.873], [3.224, 8.326, 12.202], [3.409, 6.726, 13.839], [9.717, 1.651, 14.034], [2.588, 3.498, 11.854], [6.24, 6.101, 18.402], [4.444, 3.427, 16.066], [2.695, 0.31, 16.412], [3.914, 0.071, 12.037], [1.756, 0.477, 12.124], [4.396, 7.414, 18.218], [5.539, 10.238, 16.846], [2.264, 2.905, 16.261], [8.326, 6.26, 15.252], [9.132, 5.111, 14.492], [1.132, 6.301, 13.713], [8.029, 4.769, 18.11], [8.001, 7.416, 18.407], [9.653, 0.126, 13.91], [6.008, 9.909, 19.598], [1.594, 1.434, 14.596], [8.299, 3.48, 16.343], [0.267, 10.086, 14.778]]}, "structure_after_r2SCAN": {"cell_angstrom": [10.5, 10.5, 29.0], "elements": "Si O O O O O Si Si Si O O Si O O O O Si O Si O O Si Si O O O Si O O Si O O Si Si O Si O Si O O Si Si Si O O O O O Si O O O O O O O O O Si O O O Si O Si O Si O O O Si O Hf Hf Hf O O O O O O O O O O O O Hf Hf Hf O O Hf Hf Hf O Hf Hf O Hf Hf O O O O O Hf O O O Hf Hf O Hf O O O Hf O Hf O O O O O O O O Hf O O O O O O Hf Hf Hf O Hf O O O O O Y O O Y Y O Y O O O O P O O O O P O Y Y O", "tags": "1110001011101001010110000001010001111000110010010101001010110110100101012222112221122111111211222121212111221111211122122111122222122121222111221111111111111111111111", "positions_angstrom": [[0.357, 4.921, 13.375], [1.067, 3.69, 14.258], [1.109, 8.662, 10.856], [1.648, 9.165, 5.451], [3.771, 7.743, 5.073], [7.476, 1.032, 5.714], [1.753, 4.085, 15.74], [8.667, 5.42, 8.127], [4.4, 3.742, 12.096], [8.05, 3.326, 11.498], [4.387, 4.905, 10.898], [5.131, 8.196, 5.86], [5.708, 9.716, 13.396], [7.151, 5.95, 8.007], [3.136, 3.356, 7.016], [7.974, 5.938, 11.757], [9.757, 3.975, 6.104], [8.172, 7.139, 14.02], [4.71, 3.02, 6.988], [4.669, 0.48, 9.962], [2.072, 4.274, 9.213], [0.182, 9.459, 6.067], [2.316, 7.725, 5.769], [6.136, 0.165, 7.736], [9.752, 8.157, 5.729], [8.655, 4.036, 7.293], [6.038, 0.501, 6.176], [2.078, 6.111, 11.017], [9.465, 2.635, 5.299], [2.752, 4.686, 10.609], [4.958, 1.707, 6.05], [1.26, 6.576, 5.35], [10.224, 6.617, 5.914], [2.439, 7.703, 10.949], [4.468, 4.185, 13.64], [7.006, 2.125, 11.284], [7.512, 8.542, 12.023], [5.891, 5.716, 7.018], [1.317, 1.88, 8.318], [0.708, 3.971, 6.822], [5.674, 1.213, 8.963], [8.843, 4.714, 11.19], [0.189, 0.71, 8.476], [9.818, 6.382, 7.486], [7.344, 0.806, 12.157], [0.458, 9.828, 7.643], [9.933, 0.17, 5.351], [7.032, 1.652, 9.756], [9.016, 1.282, 6.067], [7.394, 5.284, 15.54], [6.062, 6.858, 5.844], [10.547, 0.403, 10.048], [9.345, 1.273, 7.688], [4.539, 5.926, 7.91], [3.464, 7.788, 9.683], [2.402, 7.455, 7.379], [9.914, 10.251, 12.437], [9.585, 5.311, 5.176], [0.666, 10.162, 11.35], [10.315, 4.543, 11.89], [4.741, 8.423, 7.431], [8.267, 9.981, 14.185], [7.19, 7.041, 12.638], [5.104, 2.772, 8.532], [7.215, 9.875, 12.892], [5.697, 9.625, 5.353], [1.774, 3.389, 7.887], [9.08, 5.039, 9.637], [5.662, 4.224, 6.418], [5.498, 2.581, 11.782], [3.788, 7.325, 8.186], [5.71, 6.707, 13.004], [4.85, 4.199, 23.0], [8.35, 9.452, 23.018], [6.6, 1.535, 21.903], [8.35, 0.42, 21.626], [3.108, 7.036, 19.754], [10.044, 9.522, 19.762], [6.602, 8.158, 23.387], [4.851, 2.946, 21.415], [8.354, 8.201, 21.432], [9.658, 6.509, 15.932], [3.308, 9.558, 19.18], [6.598, 5.347, 23.432], [6.597, 0.101, 23.439], [3.888, 7.987, 15.152], [3.944, 0.992, 13.876], [4.905, 8.337, 19.37], [4.553, 9.758, 15.138], [10.038, 5.875, 17.965], [6.585, 7.106, 19.814], [4.85, 0.419, 21.618], [3.238, 5.899, 17.813], [2.865, 0.581, 17.957], [4.849, 9.454, 23.015], [1.35, 0.42, 21.618], [1.35, 4.201, 23.005], [8.359, 3.216, 19.305], [4.852, 8.199, 21.431], [6.781, 0.681, 17.701], [8.348, 4.199, 23.003], [0.597, 4.254, 16.854], [3.1, 0.104, 23.436], [2.833, 5.302, 15.833], [2.941, 4.32, 19.058], [4.728, 1.664, 17.748], [3.102, 6.789, 21.912], [10.096, 2.907, 23.378], [8.667, 1.892, 17.695], [4.877, 4.374, 17.433], [4.856, 3.114, 19.193], [1.349, 8.291, 19.306], [10.103, 8.16, 23.388], [8.236, 8.508, 19.323], [6.738, 2.126, 15.973], [1.401, 6.819, 17.828], [8.35, 5.675, 21.62], [10.099, 1.538, 21.907], [1.192, 9.722, 17.879], [10.101, 6.79, 21.913], [3.102, 5.348, 23.433], [8.442, 9.908, 17.759], [10.187, 7.024, 19.744], [6.565, 4.261, 19.463], [10.053, 1.802, 19.844], [3.101, 2.908, 23.37], [1.345, 2.947, 21.421], [10.101, 0.103, 23.44], [3.1, 1.536, 21.901], [8.349, 2.948, 21.418], [1.193, 1.754, 17.897], [10.1, 5.348, 23.433], [1.352, 5.672, 21.619], [10.204, 4.357, 19.436], [1.35, 8.198, 21.431], [1.301, 3.144, 19.354], [1.35, 9.454, 23.014], [6.601, 6.79, 21.911], [6.599, 2.906, 23.372], [10.108, 0.39, 18.333], [3.071, 1.848, 19.76], [6.67, 1.787, 19.562], [4.851, 5.672, 21.614], [3.1, 8.16, 23.385], [3.29, 8.258, 12.2], [3.598, 6.528, 13.737], [9.612, 1.619, 14.245], [2.776, 3.428, 11.714], [6.645, 5.776, 17.869], [4.806, 3.056, 15.609], [2.962, 0.1, 16.043], [4.052, -0.069, 11.906], [1.876, 0.405, 12.115], [4.812, 7.102, 17.765], [5.798, 9.89, 16.582], [2.641, 2.736, 15.895], [8.608, 6.034, 14.98], [9.328, 4.87, 14.158], [1.304, 6.148, 13.559], [8.47, 4.451, 17.661], [8.393, 7.107, 17.962], [9.678, 0.108, 13.961], [6.429, 9.628, 19.206], [1.887, 1.233, 14.395], [8.619, 3.101, 15.833], [0.316, 10.062, 14.776]]}, "run_times": ["melt and quench of 2 cells with the learned potential PET-MAD, 64 runs (166 atoms): 2,109 to 5,119 s each on 4 vCPUs (AMD EPYC, Intel Xeon).", "r²SCAN relaxation, 128 runs (166 atoms): 110 to 1,414 s each on 16 vCPUs (AMD EPYC, Intel Xeon).", "HSE06 single point, 4 runs (166 atoms): 738 to 1,141 s each on 16 vCPUs (Intel Xeon)."]}